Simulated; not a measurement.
{"formula": "KEuVSe4", "space_group": "P2_1/m", "property": "Bader charges", "method": {"name": "r²SCAN+rVV10, with Bader's analysis of the density", "program": "our DFT code", "known_error": "In our tests on over 100 crystals, our DFT code's and VASP's mean charges of an element differed by 0.01 e in the median, and by about 0.3 e at most, in perchlorates, where our DFT code's match a calculation with all the electrons."}, "notes": ["A Bader charge is not an oxidation state: in a salt it's usually smaller, and in an alloy it also counts how the atoms share the space.", "Our own script averages the atoms' charges, and gives any maximum of the density on a bond between two like atoms of a non-metal or metalloid to those atoms.", "The remaining notes are on the crystal's structure and ground state.", "r²SCAN can make the volume of a compound of divalent Eu 5% too small.", "r²SCAN puts europium's filled 4f states too high, so the real gap may be much wider than r²SCAN's.", "r²SCAN+rVV10 can choose the wrong magnetic order, or give one to a crystal that really has none."], "caution": "The crystal's structure or ground state is in some doubt; see the notes after the results.", "values": {"mean_charges_e": {"K": 0.83, "Eu": 1.54, "V": 1.41, "Se": -0.95}, "mean_basin_volumes_Å3": {"K": 21.5, "Eu": 20.2, "V": 10.6, "Se": 36.2}}, "structure": {"cell": {"a": 6.796, "b": 6.831, "c": 8.933, "beta": 108.05}, "sites": [["K", "2e", 0.2249, 0.25, 0.4306], ["Eu", "2e", 0.2701, 0.25, 0.9528], ["V", "2e", 0.7072, 0.25, 0.8105], ["Se", "2e", 0.8951, 0.25, 0.0698], ["Se", "2e", 0.9098, 0.25, 0.6504], ["Se", "4f", 0.4848, 0.5092, 0.7608]], "relaxed_in": "r²SCAN+rVV10", "starting_structure": "a calculated one from the Open Quantum Materials Database"}, "ground_state": {"method": "r²SCAN+rVV10", "program": "our DFT code", "energy_above_hull_meV_per_atom": 6, "magnetic_order": "ferromagnetic", "kind_of_order_is_decided_in_this_method": false}, "notes_on_the_results": {"notes": ["The remaining notes are on the crystal's structure and ground state.", "The magnetic order is undecided, since the lowest states are too close to rank with confidence."]}, "run_times": {"this_property": ["Our DFT code, r²SCAN+rVV10 single point with Bader charges (14 atoms, 240 k-points, spin-polarised): 3.2 min on 16 vCPUs (Intel Xeon)."]}}